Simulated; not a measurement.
{"material": "amorphous Ge₄₀Si₁₂Te₂₈Se₂₀", "family": "infrared chalcogenide glasses", "design": {"base": "Ge", "second": "Te", "second_percent": 28, "third": "Se", "third_percent": 20, "fourth": "Si", "fourth_percent": 12}, "nominal_atomic_percent": {"Ge": 40.0, "Se": 20.0, "Si": 12.0, "Te": 28.0}, "method": "One cell of this glass, which learned potentials quenched from the melt and DFT then relaxed. One cell's values scatter about the glass's. The melts were cooled under a load, which was chosen to bring six trial glasses near their measured densities. So fast a quench leaves more disorder than a real glass has, and the composition may really crystallise or unmix. VASP then calculated the cells in r²SCAN+rVV10 at one k-point, without spin. A cell counts as relaxed if no force is over 0.15 eV/Å. A learned potential proposes how the ions follow a strain or a field, and directions in which it slides are pinned. That can leave one cell's modulus a fifth too high. The moduli are Voigt's averages, an upper bound. Neighbours are counted within 0.4 Å of the sum of their covalent radii but not across four-membered rings, and their means are over the atoms. The mean bond length averages each kind of bond's median. The formation energy is from the elements' crystals and molecules, whose runs had their own cutoff and k-meshes, with no correction. The electrons' responses are plain r²SCAN's. The spectrum is of independent electrons on a finer mesh, with the empty bands raised by HSE06's shift. Tauc's line is fitted where α is 100,000 to 400,000 per cm. The index is at 1550 nm, from that spectrum alone. The index leaves out the defects' absorption, below the Tauc gap or under 0.25 eV in r²SCAN. A nearly gapless cell's index can be a fifth from the others'.", "check_against_measurements": {"summary": "Against measurements on chalcogenide films and glasses, this method's mean error, and its root-mean-square error in a change, were: density 3% low and 4% (32 cases, and 1 with no value); Young's modulus 14% low and 20% (32 cases); index 7% high and 11% (18 cases); dielectric constant κ 4% high and 24% (8 cases, and 2 with no value); Tauc gap 22% low and 29% (27 cases). Over amorphous materials of all sorts, they were 1% high and 2% for 50 bond lengths, and 1% high and 13% for 53 coordination numbers. Between like materials the Tauc gap did no better than predicting no change. There were too few cases to judge dielectric constant κ. No formation energy or thermal conductivity was compared.", "properties": {"density": {"bar": "met", "least_change_taken_as_resolved": "10%"}, "Young's modulus": {"bar": "missed, with an error in a change of 20%, against a bar of 13% and 44% for predicting no change", "least_change_taken_as_resolved": "22%"}, "refractive index": {"bar": "missed, with an error in a change of 11%, against a bar of 3.5% and 22% for predicting no change", "least_change_taken_as_resolved": "13%"}, "mean bond length": {"bar": "missed, with an error in a change of 2.7% among films, against a bar of 2% and 22% for predicting no change", "least_change_taken_as_resolved": "4%"}, "mean coordination number": {"bar": "missed, with an error in a change of 13% (15% among films), against a bar of 10% and 69% for predicting no change", "least_change_taken_as_resolved": "17%"}}, "failed": {"Tauc gap, between like materials": "an error in a change of 29%, against a bar of 9% and 24% for predicting no change"}}, "atoms_in_the_cell": {"Ge": 40, "Se": 20, "Si": 12, "Te": 28}, "density_g_per_cm3": 4.933, "youngs_modulus_gpa": 38.644, "mean_coordination": 3.02, "mean_bond_length_angstrom": 2.532, "formation_energy_ev_per_atom": -0.017, "static_dielectric_constant": 19.573, "refractive_index": 3.997, "tauc_gap_ev": 0.717, "bulk_modulus_gpa": 25.741, "shear_modulus_gpa": 15.46, "electronic_dielectric_constant": 12.711, "hse06_gap_between_levels_at_gamma_ev": 0.728, "failures": [], "structure_from_the_learned_potential": {"cubic_cell_side_angstrom": 14.195, "positions_angstrom": {"Ge": [[8.904, 6.621, 7.195], [14.046, 8.404, 7.219], [13.84, 8.552, 11.122], [7.771, 9.988, 8.45], [10.824, 0.896, 0.808], [2.028, 7.193, 7.63], [1.649, 3.477, 5.064], [3.782, 8.332, 11.889], [12.679, 9.729, 13.961], [0.706, 10.409, 0.763], [10.23, 7.352, 11.907], [7.264, 12.803, 11.381], [10.027, 5.488, 14.127], [12.248, 1.336, 7.395], [13.902, 9.904, 5.17], [7.857, 4.852, 2.964], [6.668, 5.008, 11.698], [2.854, 9.345, 14.051], [5.385, 6.443, 0.966], [2.056, 4.662, 7.245], [3.695, 10.523, 4.888], [6.135, 4.041, 1.371], [11.894, 7.067, 7.701], [2.496, 2.508, 0.382], [4.213, 2.828, 2.258], [12.257, 6.218, 0.826], [0.271, 9.1, 2.893], [6.07, 11.349, 5.553], [12.447, 2.526, 13.973], [9.336, 1.227, 10.871], [12.38, 7.784, 2.653], [6.923, 10.386, 10.868], [3.729, 12.431, 12.083], [12.733, 13.96, 10.776], [5.44, 1.886, 12.441], [13.578, 3.282, 3.841], [7.255, 3.22, 13.456], [5.797, 7.086, 12.803], [6.087, 7.603, 4.493], [11.847, 4.517, 5.107]], "Se": [[1.853, 7.31, 3.051], [1.229, 3.434, 9.146], [9.459, 4.831, 8.864], [11.532, 10.521, 4.984], [6.279, 1.155, 5.381], [4.499, 10.158, 10.479], [0.626, 12.024, 5.74], [10.315, 10.03, 8.599], [3.906, 0.657, 13.748], [11.878, 13.079, 13.748], [4.929, 9.592, 2.905], [11.24, 4.007, 12.571], [3.059, 4.54, 13.162], [9.446, 13.101, 10.387], [14.144, 13.932, 8.577], [0.419, 10.121, 8.856], [4.368, 11.147, 14.083], [4.39, 4.087, 7.635], [13.02, 4.886, 7.134], [13.82, 7.512, 13.673]], "Si": [[4.46, 3.819, 11.476], [4.489, 1.116, 3.917], [10.516, 0.615, 4.716], [9.012, 1.465, 13.324], [3.476, 3.035, 9.447], [8.43, 6.172, 10.409], [6.75, 13.344, 4.334], [5.944, 0.53, 10.56], [3.637, 8.048, 1.787], [13.669, 11.886, 7.693], [14.128, 13.392, 13.672], [11.411, 11.376, 7.088]], "Te": [[6.771, 7.342, 8.849], [7.19, 5.119, 5.52], [11.455, 10.034, 11.665], [7.9, 9.44, 5.435], [7.445, 2.107, 9.296], [1.084, 12.872, 1.632], [9.02, 13.566, 3.097], [7.667, 8.949, 12.949], [3.602, 4.726, 3.894], [2.322, 0.983, 5.215], [0.967, 11.931, 11.885], [10.901, 6.912, 4.602], [10.1, 3.768, 2.197], [3.748, 0.485, 9.311], [0.213, 1.441, 12.474], [2.294, 6.802, 10.325], [4.15, 8.404, 6.669], [13.957, 4.185, 1.306], [12.875, 0.723, 3.789], [10.802, 9.513, 1.53], [11.597, 2.167, 9.887], [10.209, 13.67, 7.029], [7.725, 13.489, 13.853], [7.674, 7.33, 2.076], [12.425, 6.465, 10.28], [9.906, 2.806, 5.843], [6.419, 12.211, 7.969], [4.869, 13.181, 2.661]]}}, "structure_relaxed_by_dft": {"cubic_cell_side_angstrom": 14.137, "positions_angstrom": {"Ge": [[8.969, 6.648, 7.09], [13.962, 8.336, 7.18], [13.821, 8.541, 11.103], [7.871, 10.085, 8.903], [10.777, 0.929, 0.845], [2.028, 7.174, 7.555], [1.658, 3.481, 4.99], [3.737, 8.281, 11.802], [12.642, 9.734, 13.922], [0.715, 10.381, 0.794], [10.258, 7.248, 11.89], [7.153, 12.862, 11.425], [9.913, 5.489, 14.11], [12.24, 1.371, 7.338], [13.88, 9.865, 5.155], [7.779, 4.776, 2.964], [6.594, 5.015, 11.597], [2.786, 9.275, 13.967], [5.308, 6.349, 0.923], [2.066, 4.665, 7.165], [3.676, 10.423, 4.84], [6.106, 3.986, 1.334], [11.788, 7.048, 7.717], [2.368, 2.448, 0.415], [4.179, 2.782, 2.182], [12.168, 6.192, 0.835], [0.301, 9.055, 2.892], [6.101, 11.174, 5.506], [12.397, 2.562, 13.885], [9.296, 1.233, 10.842], [12.313, 7.775, 2.65], [6.814, 10.44, 11.126], [3.712, 12.466, 12.052], [12.682, 13.907, 10.743], [5.38, 1.904, 12.388], [13.507, 3.279, 3.821], [7.207, 3.254, 13.346], [5.726, 7.048, 12.738], [6.002, 7.523, 4.396], [11.748, 4.503, 5.05]], "Se": [[1.869, 7.24, 3.101], [1.18, 3.422, 9.049], [9.388, 4.812, 8.801], [11.532, 10.57, 4.946], [6.313, 1.08, 5.34], [4.51, 10.078, 10.399], [0.736, 11.946, 5.783], [10.309, 9.91, 8.515], [3.839, 0.631, 13.677], [11.83, 13.025, 13.729], [4.948, 9.495, 2.817], [11.111, 4.053, 12.526], [2.907, 4.501, 13.086], [9.38, 13.001, 10.469], [14.095, 13.902, 8.553], [0.418, 10.053, 8.839], [4.319, 11.085, 13.999], [4.389, 4.086, 7.621], [12.901, 4.874, 7.098], [13.761, 7.492, 13.633]], "Si": [[4.367, 3.818, 11.438], [4.533, 1.109, 3.855], [10.494, 0.581, 4.688], [8.983, 1.529, 13.288], [3.422, 3.044, 9.407], [8.45, 6.168, 10.375], [6.761, 13.191, 4.307], [5.879, 0.574, 10.491], [3.607, 7.965, 1.739], [13.646, 11.845, 7.698], [14.07, 13.356, 13.604], [11.382, 11.383, 7.065]], "Te": [[6.944, 7.571, 8.735], [7.161, 5.018, 5.492], [11.457, 10.035, 11.614], [7.902, 9.327, 5.194], [7.435, 2.062, 9.182], [1.134, 12.852, 1.611], [9.047, 13.375, 3.093], [7.618, 8.897, 13.045], [3.662, 4.688, 3.885], [2.349, 0.968, 5.118], [0.98, 11.924, 11.79], [10.732, 6.878, 4.518], [9.988, 3.656, 2.16], [3.664, 0.492, 9.282], [0.197, 1.459, 12.363], [2.259, 6.732, 10.236], [4.164, 8.386, 6.669], [13.938, 4.212, 1.301], [12.913, 0.686, 3.833], [10.737, 9.528, 1.53], [11.548, 2.187, 9.84], [10.176, 13.647, 7.052], [7.587, 13.543, 13.874], [7.598, 7.241, 2.017], [12.424, 6.396, 10.266], [9.858, 2.779, 5.812], [6.553, 12.067, 7.922], [4.866, 13.078, 2.622]]}}, "run_times": ["melt and quench on a learned NEP in LAMMPS, and an anneal on PET-MAD-S 1.6, 6 runs (100 atoms): 724 to 1,324 s each on 4 vCPUs (AMD EPYC, Intel Xeon).", "r²SCAN+rVV10 relaxation in VASP, 6 runs (100 atoms): 340 to 1,157 s each on 16 vCPUs (AMD EPYC, Intel Xeon).", "r²SCAN response to a field in VASP, 4 runs (100 atoms): 1,147 to 2,859 s each on 16 vCPUs (AMD EPYC, Intel Xeon).", "r²SCAN+rVV10 force constants in VASP, 4 runs (100 atoms): 585 to 946 s each on 16 vCPUs (AMD EPYC).", "r²SCAN+rVV10 elastic constants in VASP, 6 runs (100 atoms): 850 to 1,157 s each on 16 vCPUs (AMD EPYC).", "HSE06 levels in VASP, 4 runs (100 atoms): 176 to 202 s each on 16 vCPUs (AMD EPYC).", "r²SCAN optical spectrum in VASP, 4 runs (100 atoms): 540 to 704 s each on 16 vCPUs (AMD EPYC)."]}